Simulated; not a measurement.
{"formula": "PdGaCrO6", "space_group": "P4_2nm", "property": "relaxed structure and formation energy", "method": {"name": "r²SCAN", "program": "dft", "known_error": "On oxides and halides in our tests, it missed measured formation enthalpies by 0.07 eV per atom and volumes by 1% on average. Its competing phases and elements may have used any of our builds. Put on one zero, their energies agreed within 0.13 meV per atom in nine of ten, but about one magnetic run in fifty ended in another state."}, "notes": ["A learned potential took the relaxation's first steps, and DFT finished it. No distortion of lower symmetry was looked for, except any that an order of spins or orbitals brings, so the crystal may be unstable against one.", "The hull is built from a list of measured and predicted phases of these elements, in the same method. Most of those were relaxed by a learned potential and then loosely by DFT, which in a few left the potential's cell as it was.", "In our tests the cohesive energies of 22 transition metals missed by 0.4 eV per atom on average, and a compound carries its elements' errors in proportion.", "A label such as O1 counts that element's sites, in the structure's order.", "Our list of phases has no other structure of this formula, so none was compared.", "r²SCAN can choose the wrong magnetic order, or give one to a crystal that really has none."], "caution": "Some of these results are doubtful; see the notes after them.", "values": {"formation_energy_eV_per_atom": -1.404, "energy_above_hull_meV_per_atom": 70, "cohesive_energy_eV_per_atom": 4.46, "band_gap_eV": 0.12, "gap_is_direct": true, "least_direct_gap_eV": 0.12, "density_g_per_cm3": 6.03, "volume_Å3_per_atom": 9.92, "magnetic_order": "antiferromagnetic", "kind_of_order_is_decided_in_this_method": true, "net_moment_μB_per_formula_unit": 0.0, "dimensions_of_bonding": 3, "is_polar": true, "nearest_neighbours_Å": {"Cr–O": 1.86, "Ga–O": 1.95, "Pd–O": 1.97}, "neighbours": {"Pd": "6 O (2 at 1.97, 2 at 1.98 and 2 at 1.99 Å) [PdO₆ octahedron, angles 75 to 102°]", "Ga": "6 O (4 at 1.95 and 2 at 1.96 Å) [GaO₆ octahedron, angles 76 to 101°]", "Cr": "6 O (2 at 1.86 and 4 at 1.87 Å) [CrO₆ octahedron, angles 79 to 100°]", "O1": "1 Cr at 1.87 Å, 1 Ga at 1.95 Å and 1 Pd at 1.97 Å", "O2": "1 Cr at 1.86 Å, 1 Ga at 1.96 Å and 1 Pd at 1.99 Å", "O3": "1 Cr at 1.87 Å, 1 Ga at 1.95 Å and 1 Pd at 1.98 Å"}, "shortest_distances_of_other_pairs_Å": {"Pd–Ga": 2.97, "Ga–Cr": 2.97, "Pd–Cr": 2.99}, "lowest_mixture_of_other_formulas": [{"formula": "Cr5O12", "space_group": "Pbcn", "share_of_atoms": 0.378, "formation_energy_eV_per_atom": -1.969, "structure_is_from": "the Materials Project"}, {"formula": "PdO2", "space_group": "Pnnm", "share_of_atoms": 0.333, "formation_energy_eV_per_atom": -0.449, "structure_is_by_analogy": true}, {"formula": "Ga2O3", "space_group": "C2/m", "share_of_atoms": 0.278, "formation_energy_eV_per_atom": -2.087, "structure_is_from": "the Materials Project"}, {"formula": "O2", "space_group": "C2/m", "share_of_atoms": 0.011, "formation_energy_eV_per_atom": -0.028, "structure_is_from": "the Materials Project"}], "energy_above_that_mixture_meV_per_atom": 70}, "structure": {"cell": {"a": 4.47, "c": 8.937}, "sites": [["Pd", "2a", 0, 0, 0], ["Ga", "2a", 0, 0, 0.3323], ["Cr", "2a", 0, 0, 0.665], ["O", "4c", 0.1887, 0.1887, 0.5045], ["O", "4c", 0.1906, 0.1906, 0.8234], ["O", "4c", 0.2038, 0.2038, 0.1689]], "relaxed_in": "r²SCAN", "before_relaxation": {"source": "a calculated one from the Alexandria database", "space_group": "P4_2nm", "cell": {"a": 4.545, "c": 9.144}, "sites": [["Pd", "2a", 0, 0, 0], ["Ga", "2a", 0, 0, 0.333], ["Cr", "2a", 0, 0, 0.6658], ["O", "4c", 0.1906, 0.1906, 0.5029], ["O", "4c", 0.1924, 0.1924, 0.8267], ["O", "4c", 0.2011, 0.2011, 0.1691]]}}, "notes_on_the_results": {"notes": ["Through its 6 O, Pd shares edges with 1 Ga and 1 Cr, and corners with 4 Ga and 4 Cr. Through its 6 O, Ga shares edges with 1 Pd and 1 Cr, and corners with 4 Pd and 4 Cr. Through its 6 O, Cr shares edges with 1 Pd and 1 Ga, and corners with 4 Pd and 4 Ga.", "The formation energy is relative to fcc Pd (ferromagnetic in r²SCAN, unlike the real metal; the moments lower that metal by about 10 meV per Pd atom), α-Ga, antiferromagnetic bcc Cr and O₂ molecules.", "The band gap is direct, at M. The valence bands are as high at A, to within 0.01 eV.", "Without a U, the gap in r²SCAN of a compound with moments on an open d shell can be several times too narrow."]}, "run_times": {"relaxation_and_ground_state": ["The learned potential PET-OMat, first guess at the structure, which DFT may not use (18 atoms): 9 s on 4 vCPUs (AMD EPYC).", "r²SCAN single point, 11 runs (18 atoms): from 18 s (144 k-points, light settings) to 73 s (128 k-points, spin-polarised, light settings) on 4 vCPUs (AMD EPYC), summing to 9.2 min.", "r²SCAN single point, 10 runs (spin-polarised): from 13 s to 37 s (both of those: 36 atoms, 72 k-points, light settings) on 16 vCPUs (AMD EPYC), summing to 3.1 min.", "r²SCAN relaxation (18 atoms, 196 k-points, spin-polarised, 7 steps): 24 s on 16 vCPUs (AMD EPYC).", "r²SCAN single point with band energies, 3 runs (18 atoms, 216 k-points, spin-polarised): from 19 s (bands at 8 k-points) to 33 s (bands at 112 k-points) on 16 vCPUs (AMD EPYC), summing to 75 s.", "Together these used 1.9 vCPU-hours."]}}